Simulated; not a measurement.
{"formula": "YNi4Zn2", "space_group": "I4/mmm", "property": "optical response and colour of a metal", "method": {"name": "r²SCAN", "program": "dft", "known_error": "In our tests on 21 metals, its reflectance near 633 nm missed the measured one by 4 percentage points in the median, but by 19 to 28 in copper, TiN and AuAl₂, and in an earlier test by 38 in VN."}, "notes": ["The spectrum is that of independent particles, without local fields or spin–orbit coupling. The free electrons' damping isn't calculated, but taken as 0.1 eV. The transitions between bands are smeared by 0.1 eV, and their lifetimes, which would smooth peaks and dips, are left out.", "A reflectance is a flat surface's at normal incidence, and the colour is that of its mirror reflection in daylight. They and ε are means over polarisations. The film is free-standing and has that mean ε, and the sunlight is AM1.5G. The sphere is far smaller than the wavelength, and a value for a range is a mean over photon energy.", "The lowest plasmon is taken as the first energy at which ε₁ rises through zero with an ε₂ under 2, or under 5 if that zero is sharp. The strongest peak of energy loss can lie far higher. Over 8 eV ε₁ often grazes zero, so the plasmon can be many eV wide, and another zero could have counted. Its energy hasn't been tested against measurement."], "structure": {"cell": {"a": 6.189, "c": 4.918}, "sites": [["Y", "2a", 0, 0, 0], ["Ni", "8h", 0.3081, 0.3081, 0], ["Zn", "4d", 0, 0.5, 0.25]], "relaxed_in": "r²SCAN", "starting_structure": "a calculated one from the Alexandria database"}, "values": {"unscreened_plasma_energy_of_free_electrons_eV": 4.11, "least_unscreened_plasma_energy_over_polarisations_eV": 3.26, "polarisation_of_plasmon_and_onset": "across c", "lowest_plasmon_eV": 13.67, "interband_onset_eV": null, "reflectance_percent": {"450 nm": 59, "550 nm": 61, "633 nm": 62, "650 nm": 62}, "permittivity_at_633_nm": {"ε1": -6.2, "ε2": 23}, "interband_ε2": {"0.5 eV": 64, "0.75 eV": 53, "1 eV": 46, "1.25 eV": 38, "1.5 eV": 31, "2 eV": 22, "3 eV": 11, "5 eV": 5.2}, "plasmonic_quality_−ε1/ε2_at_633_nm": 0.27, "colour_CIELAB": {"L*": 83, "a*": -1, "b*": 2, "C*": 3}, "sunlight_absorbed_by_an_opaque_piece_percent": 36, "daylight_through_a_10_nm_film_percent": 21, "width_of_hyperbolic_range_eV": 0.0, "absorption_of_a_small_sphere_in_water_um2_per_um3": {"400 to 700 nm": 17, "700 to 1350 nm": 4.2}, "mean_interband_ε2_from_800_to_2500_nm": 45}, "ground_state": {"method": "r²SCAN", "program": "dft", "energy_above_hull_meV_per_atom": 100, "magnetic_order": "none"}, "notes_on_the_results": {"notes": ["The free electrons' plasma energy is 4.11 eV (4.5 across c and 3.3 along c). The plasmon is given for light polarised across c, where the crystal conducts best. That polarisation's ε₁ first rises through zero at 7.09 eV, but with an ε₂ of 4.1 that is too damped to count as a plasmon. With such a loss a zero counts only if its width is under a fifth of its energy, and this one's width is 5.02 eV. The lowest zero that is sharp, or has little loss, is the plasmon at 13.67 eV.", "For light polarised across c, the ε₂ of the transitions between bands is already over 1 at 0.3 eV, the lowest energy that is looked at, so no onset is given. A clear window, in which it stays under 1 just above the plasmon, is looked for only where the plasmon lies under 5 eV.", "At 633 nm, depending on the polarisation, it reflects 64% across c and 56% along c, a contrast of 9 points by the unrounded values.", "The absorption of a small sphere of it in water has no strong, clear peak between 0.5 and 5 eV, but rises to 98 μm² per μm³ by 5 eV. The sphere's plasmon needs ε₁ near −3.5 and a small ε₂.", "From 1.49 eV to 1.94 eV, ε₁ is negative for one polarisation and positive for another, and that is the widest of several such stretches. But to count as hyperbolic it has to be larger in size than ε₂ in both, and no such range is 0.05 eV wide. Within that stretch it comes nearest at 1.68 eV, where ε is −14 + 29i across c and 1.6 + 23i along c."]}, "run_times": {"this_property": ["r²SCAN single point with independent-particle optics (7 atoms, 9×9×9 k-mesh, 110 bands, k·p interpolation between the k-points): 95 s on 4 vCPUs (Intel Xeon)."]}}